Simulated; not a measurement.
{"formula": "V2O5", "space_group": "Cmcm", "property": "band gap under pressure", "method": {"name": "r²SCAN+rVV10, from cells of slightly less and more volume with the shape and atoms relaxed, at 0 K", "program": "dft", "known_error": "In our tests of r²SCAN on nine mostly stiff crystals without moments, the gap's dE/d ln V was on average 1.0 eV from the measured one and its dE/dP 7 meV per GPa, though a soft crystal's error per GPa can be many times that."}, "notes": ["Its molecules, chains or layers are only weakly bound to one another, so the modulus, and any slope per GPa, is rough.", "The remaining notes are on the crystal's structure and ground state.", "In our tests on thirteen oxides of pentavalent V, the gap in r²SCAN was from 13% narrower than the measured one to 30% wider, and more often wider."], "caution": "Some of these results are doubtful; see the notes after them.", "values": {"gap_slope_with_pressure_meV_per_GPa": -12.4, "gap_slope_with_log_volume_eV": 0.3, "least_direct_gap_slope_with_log_volume_eV": -0.7, "hydrostatic_bulk_modulus_GPa": 24.0}, "measured": ["Measured on V2O5 (Pmmn): bulk modulus 50 GPa."], "structure": {"cell": {"a": 3.529, "b": 9.737, "c": 11.371}, "sites": [["V", "8f", 0, 0.2031, 0.1047], ["O", "4c", 0, 0.2706, 0.25], ["O", "8f", 0, 0.0433, 0.1197], ["O", "8f", 0, 0.2506, 0.5682]], "relaxed_in": "r²SCAN+rVV10", "starting_structure": "a calculated one from the Alexandria database"}, "ground_state": {"method": "r²SCAN+rVV10", "program": "dft", "energy_above_hull_meV_per_atom": 58, "band_gap_eV": 2.49, "magnetic_order": "none"}, "notes_on_the_results": {"notes": ["With 2% less and more volume (steps of 0.02 in ln V), and the shape and atoms relaxed, the pressure changes by +0.54 and −0.42 GPa, which is a bulk modulus of 24.0 GPa. Each 1% of volume changes a by 0.01%, b by 0.90% and c by 0.09%.", "The r²SCAN+rVV10 gap changes by −7 meV when squeezed and by +5 meV when stretched, so dE/d ln V is 0.30 eV and dE/dP is −12.4 meV per GPa.", "The least direct gap changes by +17 meV when squeezed and by −11 meV when stretched, so its dE/d ln V is −0.70 eV and its dE/dP is 29.2 meV per GPa.", "In this method a strain lowers the structure's energy, so it is mechanically unstable, and these results are for it with its symmetry kept.", "A slope of under 1 eV in the volume is within the method's error, so even its sign is unsure.", "The remaining notes are on the crystal's structure and ground state.", "The crystal lies 58 meV per atom above another structure of this formula, one from our own calculations in space group P4/n.", "Another structure of this formula, a measured one (COD 2020756) in space group Pmmn, lies 44 meV per atom below the crystal."]}, "run_times": {"this_property": ["r²SCAN+rVV10 relaxation in a fixed cell, 6 runs (14 atoms, 192 k-points): from 12 s (1 step) to 22 s (5 steps) on 16 vCPUs (AMD EPYC), summing to 95 s.", "r²SCAN+rVV10 single point with band energies, 3 runs (14 atoms, 48 k-points, bands at 30 k-points): 10 to 13 s each on 4 vCPUs (AMD EPYC), summing to 33 s.", "Together these used 28 vCPU-minutes."]}}